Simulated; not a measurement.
{"formula": "ZrIrPdZn", "space_group": "F-43m", "property": "relaxed structure and formation energy", "method": {"name": "r²SCAN", "program": "our DFT code", "known_error": "On alloys and other crystals with few anions or none in our tests, it missed measured formation enthalpies by 0.05 eV per atom and volumes by 1.5% on average. Its competing phases and elements may have used any of our builds. Put on one zero, their energies agreed within 0.13 meV per atom in nine of ten, but about one magnetic run in fifty ended in another state."}, "notes": ["A learned potential took the relaxation's first steps, and DFT finished it. No distortion of lower symmetry was looked for, except any that an order of spins or orbitals brings, so the crystal may be unstable against one.", "The values with spin–orbit coupling rest on a further run, with no atom moved. All the others leave it out. In our tests on six compounds, our DFT code and VASP differed by 0.01 eV per atom on average in the coupling's effect on the formation energy.", "The hull is built from a list of measured and predicted phases of these elements, in the same method. Most of those were relaxed by a learned potential and then loosely by DFT, which in a few left the potential's cell as it was.", "In our tests the cohesive energies of 22 transition metals missed by 0.4 eV per atom on average, and a compound carries its elements' errors in proportion.", "The states at the Fermi level are averaged over about 0.1 eV.", "Our list of phases has no other structure of this formula, so none was compared."], "structure": {"cell": {"a": 6.349}, "sites": [["Zr", "4a", 0, 0, 0], ["Ir", "4c", 0.25, 0.25, 0.25], ["Pd", "4d", 0.75, 0.75, 0.75], ["Zn", "4b", 0.5, 0.5, 0.5]], "relaxed_in": "r²SCAN", "before_relaxation": {"source": "a calculated one from the Alexandria database", "space_group": "F-43m", "cell": {"a": 6.407}, "sites": [["Zr", "4a", 0, 0, 0], ["Ir", "4c", 0.25, 0.25, 0.25], ["Pd", "4d", 0.75, 0.75, 0.75], ["Zn", "4b", 0.5, 0.5, 0.5]]}}, "values": {"formation_energy_eV_per_atom": -0.703, "energy_above_hull_meV_per_atom": 81, "cohesive_energy_eV_per_atom": 5.3, "band_gap_eV": 0.0, "states_at_fermi_level_per_eV_per_atom": 0.53, "unenhanced_sommerfeld_coefficient_mJ_per_K2_per_mol_of_atoms": 1.25, "density_g_per_cm3": 11.81, "volume_Å3_per_atom": 16.0, "magnetic_order": "none", "formation_energy_with_spin_orbit_eV_per_atom": -0.691, "band_gap_with_spin_orbit_eV": 0.0, "states_at_fermi_level_with_spin_orbit_per_eV_per_atom": 0.54, "dimensions_of_bonding": 3, "is_polar": false, "nearest_neighbours_Å": {"Ir–Zn": 2.75, "Zr–Ir": 2.75, "Zr–Pd": 2.75}, "neighbours": {"Zr": "4 Ir at 2.75 Å, 4 Pd at 2.75 Å and 6 Zn at 3.17 Å", "Ir": "4 Zr at 2.75 Å, 4 Zn at 2.75 Å and 6 Pd at 3.17 Å", "Pd": "4 Zr at 2.75 Å, 4 Zn at 2.75 Å and 6 Ir at 3.17 Å", "Zn": "4 Ir at 2.75 Å, 4 Pd at 2.75 Å and 6 Zr at 3.17 Å"}, "lowest_mixture_of_other_formulas": [{"formula": "ZrIr", "space_group": "Cmcm", "share_of_atoms": 0.5, "formation_energy_eV_per_atom": -0.972, "structure_is_from": "the Materials Project"}, {"formula": "PdZn", "space_group": "P4/mmm", "share_of_atoms": 0.5, "formation_energy_eV_per_atom": -0.596, "structure_is_from": "the Materials Project"}], "energy_above_that_mixture_meV_per_atom": 81}, "notes_on_the_results": {"notes": ["The formation energy is relative to ω-Zr (lower in r²SCAN than its usual form), fcc Ir, fcc Pd (ferromagnetic in r²SCAN, unlike the real metal; the moments lower that metal by about 10 meV per Pd atom) and hcp Zn.", "No lower state came from starting with parallel or opposed spins."]}, "run_times": {"relaxation_and_ground_state": ["The learned potential PET-MAD, first guess at the structure, which DFT may not use (4 atoms): 9 s on 4 vCPUs (AMD EPYC).", "Our DFT code, r²SCAN single point, 7 runs: from 7 s (4 atoms, 8×8×8 k-mesh, light settings) to 32 s (8 atoms, 256 k-points, spin-polarised, light settings) on 4 vCPUs (Intel Xeon), summing to 1.8 min.", "Our DFT code, r²SCAN relaxation, 2 runs (4 atoms, 4 steps): 13 s (9×9×9 k-mesh) and 25 s (15×15×15 k-mesh) on 4 vCPUs (Intel Xeon).", "Our DFT code, r²SCAN single point with band energies (4 atoms, 9×9×9 k-mesh, bands at 132 k-points): 15 s on 4 vCPUs (Intel Xeon).", "Our DFT code, r²SCAN single point with density of states (4 atoms, 13×13×13 k-mesh): 18 s on 4 vCPUs (Intel Xeon).", "Our DFT code, r²SCAN+SOC single point with density of states (4 atoms, 13×13×13 k-mesh): 14 s on 16 vCPUs (Intel Xeon).", "Together these used 16 vCPU-minutes."]}}